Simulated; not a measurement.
{"property": "capture of carriers at a defect's level", "host": "Hf₀.₅Zr₀.₅O₂ in hafnia's polar orthorhombic form, with Hf and Zr in alternate (001) planes", "formula": "HfZrO4", "space_group": "Pc", "defect": "N on a site of O next to Y on a site of Zr", "symbol": "N_O–Y_Zr", "level": "(-1/-2)", "lies_on": "site 1 of O's 4 kinds (1 Hf and 2 Zr at a mean 2.11 Å in the crystal)", "method": "Every value is calculated by DFT, and not measured, in our plane-wave PAW DFT code. Each is under its method's name: the screened hybrid HSE06; DD-r²SCAN, which is r²SCAN with a share of 1/ε∞ = 0.205 of unscreened exact exchange; the middle-range hybrid HISS; or plain r²SCAN, whose gap is too narrow. The cell has 144 sites, on r²SCAN's lattice, with one mean-value k-point and smooth cutoffs centred on 510 eV (HSE06 and HISS) and 540 eV (DD-r²SCAN and r²SCAN). Each charge's start came from a search of many sites, shapes and spins in r²SCAN and HSE06, on an earlier build. HSE06 relaxed those starts. To find two states that a downhill path joins, one charge's structure is then given the other charge and relaxed. Each method relaxed both states at those spins, and followed each along the line through the minima, with closed shells kept unpolarised. Lower electronic states were searched for at both minima's structures, and not at the other points. The points take a looser SCF tolerance than the default, which moved a test's energy by under 0.2 meV. Where the carrier leaves its orbital on the defect, the difference of the two curves is extended as a straight line. Levels have Kumagai and Oba's correction (Phys. Rev. B 89, 195205), and count from that method's own band edges. The ions beyond the cell are added, as a second vibration that a point charge displaces, to the relaxation energies, Huang–Rhys factors, light, barriers and cross-sections. Cross-sections follow Alkauskas, Yan and Van de Walle (Phys. Rev. B 90, 075202), on each method's anharmonic curves. All take HSE06's electron–phonon coupling with the bands within 26 meV of the edge, uncorrected for the cell's charge, and a point charge's Sommerfeld factor at HSE06's harmonic mean mass. That analysis is by our own code. There is no spin–orbit coupling, dispersion term, vibrational entropy or narrowing of the gap by vibrations.", "lab_check": {"result": "This kind missed most of the marks that were set before it was compared with measurements. Only its levels passed. The figures are HSE06's, mostly for Si, Ge and GaN, and no gate oxide or silicon nitride was checked.", "levels": "Passed in HSE06 and DD-r²SCAN, and missed in the other two. 55 of 57 were found, and missed by 0.13 eV on average (10% of the gap), and by up to 0.67. DD-r²SCAN's missed by 0.13, HISS's by 0.18 and r²SCAN's by 0.28. Differences within a host missed by 0.14 eV, which is 90% of their mean size, though those over 0.2 eV had the right sign in 93% of pairs. The only three in oxides (Ga₂O₃ and ZnO) were all about 0.4 eV too shallow (34 to 71% of their depth). HSE06's gaps of GaN and AlN are 8% too narrow, and the other hybrids' 5 to 16% too wide. Oxides' gaps may be further off.", "relaxation_energies": "Missed. 20 were too large by 0.17 eV on average (53% of the measured mean), as an offset and not a factor, and the other hybrids' were larger still. In GaN about 0.07 eV of that comes from how the measured ones are defined. Changes within a host were good to 28%, and those over 0.1 eV had the right sign in 96% of pairs. Ten phonon energies were 37% too low, largely as they leave out the ions beyond the cell.", "light": "Missed. All 16 energies were too low, by 0.45 eV on average (17%; DD-r²SCAN's missed by 12% and HISS's by 11%) and by up to 1.3 in ZnO, though changes over 0.2 eV within a host all had the right sign. Ten widths in GaN were within 11% on average, but their order was unreliable.", "cross_sections": "Missed badly. 30 of 44 got a value. The 16 that release under three times their relaxation energy were off by a median factor of 10, and by up to 10⁵. The other 14 were off by a median factor of about 6,000, and by up to 10¹⁰ or more, nearly all too low, as were all 7 at attractive centres.", "barriers": "Missed. The cross-sections' own had a value for only 11, which missed by 0.02 eV on average, or as much as their size. Of the 16 classical barriers on the curves, 8 were under 0.1 eV, and the rest were 0.12 to 2.3 eV. So a high barrier or a small cross-section here doesn't show that the real capture is slow."}, "known_error": "A random sample, of 69 levels of 25 defects, was repeated in HSE06 in a cell about twice as large, at one k-point. In gaps over 2 eV the levels moved by 0.3% of the gap on average, the relaxation energies by 1.5% of their mean and the barriers by 5% of theirs. In narrower gaps those were 1.3%, 7% and 27%, the last mostly in a few cases. Cross-sections typically moved under twofold, but at worst by over 10⁵ (in Ge). By the later, fuller set of those repeats, about one in nine distances between the minima, and one in seven Huang–Rhys factors, moved by 10% or more. Searching 26 crossings in all coordinates changed their barriers by about 20% of their mean, and lowered 5 by over 0.1 eV. In a small cell, VASP's HSE06 repeated 172 sums of the two relaxation energies to 0.3% of their mean in the wider gaps, and to 0.5% in the narrower. In one more it ended in another electronic state, and was 55% higher. A barrier that rests on an extended curve is rough. Searching 61 defects again, with three times the random moves, found a lower state at 7 of their 183 stable charges (4%).", "definitions": "Q is the mass-weighted distance along the straight line from the higher charge's minimum (x = 0) to the lower's (x = 1). A charge's relaxation energy is its energy at the other's structure above its own minimum. Its phonon energy is from the cell's curvature along Q about that minimum, and its Huang–Rhys factor counts the phonons in its relaxation. A barrier on the curves is the least classical energy at which the two states meet, with the carrier at its band's edge. Tunnelling or a crossing off the line can make a real activation energy far lower, and a repulsive centre's field adds to it. Marcus's is (released − λ)²/4λ, for the mean relaxation energy λ, where the two are within twofold. A capture is inverted if it releases more than the final charge's relaxation energy. Light's energies are vertical ones, between the level and that band's edge. They're given where they lie in the gap and both charges keep the carrier on the defect, and don't show that it glows. A width is at half height, for a Gaussian. It takes one vibration along the line for all those in the cell, and so is narrower than they would give wherever soft and stiff ones both take part. A cross-section is for direct capture by many phonons alone, into one final structure, and is the coefficient over √(3kT/m), with the density-of-states mass. It leaves out capture through excited or hydrogen-like states, other vibrations, Auger capture and light, so a real one can be far larger. The carrier is taken to be in its band, though many oxides trap holes by themselves. A host's atom between the sites, with an empty site beside it, has sometimes just swung aside by about 1 Å, with its bonds whole. A small v is a vacancy.", "notes_with_values_in_HSE06_unless_they_name_another_method": ["In this host HSE06 traps a hole with no defect, about 0.35 eV from its band's edge. So a defect binds one only by as much as its level is deeper than that.", "Some of these results are doubtful; see the notes after them."], "band_gap_eV": {"HSE06": 5.62, "DD-r²SCAN": 6.33, "HISS": 6.49, "r²SCAN": 4.47}, "level_above_valence_band_eV": {"HSE06": 2.5, "DD-r²SCAN": 2.97, "HISS": 3.23, "r²SCAN": 1.77}, "distance_between_the_minima_u½Å": {"HSE06": 2.66, "DD-r²SCAN": 2.68, "HISS": 2.73, "r²SCAN": 2.53}, "longest_move_of_an_atom_Å": {"HSE06": 0.15, "DD-r²SCAN": 0.15, "HISS": 0.15, "r²SCAN": 0.14}, "part_of_each_relaxation_energy_from_ions_beyond_the_cell_eV": 0.29, "states": [{"charge": -1, "net_spin_μB": 1, "structure_in_HSE06": "One N lies on a 3-fold site of O, with 1 Zr at 2.06 Å, 1 Hf at 2.14 Å and 1 Y at 2.32 Å. One Y lies on a 7-fold site of Zr, with 6 O at 2.16 to 2.35 Å and 1 N at 2.32 Å. Those two atoms are 2.32 Å apart.", "relaxation_energy_eV": {"HSE06": 1.21, "DD-r²SCAN": 1.25, "HISS": 1.33, "r²SCAN": 1.09}, "phonon_energy_meV": {"HSE06": 33, "DD-r²SCAN": 33, "HISS": 34, "r²SCAN": 32}, "Huang_Rhys_factor": {"HSE06": 32.0, "DD-r²SCAN": 32.0, "HISS": 34.0, "r²SCAN": 28.0}}, {"charge": -2, "net_spin_μB": 0, "structure_in_HSE06": "One N lies on a 3-fold site of O, with 1 Zr at 1.93 Å, 1 Hf at 2.02 Å and 1 Y at 2.25 Å. One Y lies on a 7-fold site of Zr, with 6 O at 2.17 to 2.38 Å and 1 N at 2.25 Å. Those two atoms are 2.25 Å apart.", "relaxation_energy_eV": {"HSE06": 1.21, "DD-r²SCAN": 1.25, "HISS": 1.31, "r²SCAN": 1.13}, "phonon_energy_meV": {"HSE06": 34, "DD-r²SCAN": 35, "HISS": 35, "r²SCAN": 34}, "Huang_Rhys_factor": {"HSE06": 31.0, "DD-r²SCAN": 31.0, "HISS": 33.0, "r²SCAN": 28.0}}], "electron_capture": {"reaction": "N_O–Y_Zr(-1) + e⁻ → N_O–Y_Zr(-2)", "centre": "repulsive", "energy_released_eV": {"HSE06": 3.12, "DD-r²SCAN": 3.36, "HISS": 3.27, "r²SCAN": 2.7}, "Marcus's_barrier_eV": {"HSE06": 0.75, "DD-r²SCAN": 0.89, "HISS": 0.72, "r²SCAN": 0.57}, "emitted_light_eV": {"HSE06": 1.9, "DD-r²SCAN": 2.11, "HISS": 1.96, "r²SCAN": 1.57}, "its_width_at_0_K_eV": {"HSE06": 0.54, "DD-r²SCAN": 0.55, "HISS": 0.56, "r²SCAN": 0.53}, "absorbed_light_that_frees_the_carrier_eV": {"HSE06": 4.33, "DD-r²SCAN": 4.62, "HISS": 4.59, "r²SCAN": 3.79}, "direct_multiphonon_cross_section_at_300_K_cm²": {"HSE06": "under 1e-24", "DD-r²SCAN": "under 1e-24", "HISS": "under 1e-24", "r²SCAN": 2.6e-24}, "in_HSE06": {"coupling_eV_per_u½Å": 0.0021, "coupling_taken_at": "N_O–Y_Zr(-2)", "Sommerfeld_factor_at_300_K": 0.015}}, "hole_capture": {"reaction": "N_O–Y_Zr(-2) + h⁺ → N_O–Y_Zr(-1)", "centre": "attractive", "energy_released_eV": {"HSE06": 2.5, "DD-r²SCAN": 2.97, "HISS": 3.23, "r²SCAN": 1.77}, "barrier_rests_on_an_extended_curve_in": "HSE06 and r²SCAN", "Marcus's_barrier_eV": {"HSE06": 0.34, "DD-r²SCAN": 0.59, "HISS": 0.69, "r²SCAN": 0.1}, "emitted_light_eV": {"HSE06": 1.29, "DD-r²SCAN": 1.72, "HISS": 1.9, "r²SCAN": 0.68}, "its_width_at_0_K_eV": {"HSE06": 0.54, "DD-r²SCAN": 0.56, "HISS": 0.57, "r²SCAN": 0.51}, "absorbed_light_that_frees_the_carrier_eV": {"HSE06": 3.71, "DD-r²SCAN": 4.22, "HISS": 4.54, "r²SCAN": 2.9}, "doubts_on_the_cross_section": "An attractive centre often captures much faster through its hydrogen-like states. A value over 1.7e-14 cm² passes what s-wave scattering allows at 300 K, so it only shows that the capture is very fast.", "direct_multiphonon_cross_section_at_300_K_cm²": {"HSE06": 5.2e-17, "DD-r²SCAN": 2.3e-19, "HISS": 3.5e-20, "r²SCAN": 2.1e-14}, "its_range_among_the_hybrids_in_decades": 3.2, "in_HSE06": {"coupling_eV_per_u½Å": 0.03, "coupling_taken_at": "N_O–Y_Zr(-1)", "Sommerfeld_factor_at_300_K": 18.0, "coefficient_at_300_K_cm³_per_s": 3.9e-10, "cross_section_cm²": {"150 K": 1.8e-17, "450 K": 1.8e-16}, "its_activation_energy_near_300_K_eV": 0.07}}, "agreement_between_methods": {"the_level_lies": {"in the gap's lower half": "HSE06, DD-r²SCAN, HISS and r²SCAN"}, "the_lower_barrier_on_the_curves_is": {"the hole's": "HSE06, DD-r²SCAN, HISS and r²SCAN"}, "the_electron's_capture_is": {"inverted": "HSE06, DD-r²SCAN, HISS and r²SCAN"}, "the_hole's_capture_is": {"inverted": "HSE06, DD-r²SCAN, HISS and r²SCAN"}, "range_of_λ_among_the_hybrids_as_percent_of_its_mean": 8}, "atoms_in_HSE06": {"orbital_that_takes_the_carrier": "By Löwdin's projections at x = 0.5 and one k-point, which can make like atoms differ, it has 64% on N1 (mostly p) and 8% on Zr1 (mostly d), and 1% on the half of the atoms that is furthest from the defect.", "bonds_and_near_distances_that_change_most_Å_from_-1_to_-2": ["O10–Zr1 2.225 → 2.363", "O9–Hf1 2.253 → 2.388", "Zr1–N1 2.061 → 1.934", "Hf1–N1 2.139 → 2.019", "O8–Zr1 2.267 → 2.353", "N1–Y1 2.325 → 2.245"], "columns": "atom | place at x = 0, in Å from the defect's middle | move to x = 1, in Å | moments at x = 0 and 1, in μB | Bader charges likewise", "nearest_atoms": ["N1 | -0.95 0.53 -0.41 | 0.06 0.02 -0.02 | 0.72 0.00 | -1.29 -1.71", "Y1 | 0.95 -0.53 0.41 | -0.03 0.03 -0.01 | 0.02 0.00 | 2.25 2.23", "Zr1 | -1.76 2.24 0.40 | 0.05 -0.14 -0.03 | 0.04 0.00 | 2.67 2.60", "Hf1 | -1.40 -0.55 -2.20 | 0.03 0.07 0.10 | 0.03 0.00 | 2.73 2.69", "O1 | 1.79 1.28 -0.41 | 0.07 -0.01 -0.01 | 0.02 0.00 | -1.38 -1.38", "O2 | 2.37 -1.60 1.72 | 0.00 0.01 -0.01 | 0.00 0.00 | -1.40 -1.40", "O3 | 0.32 0.49 2.38 | 0.00 0.00 0.01 | 0.00 0.00 | -1.39 -1.39", "O4 | -0.22 -2.00 -0.95 | 0.00 -0.02 0.01 | 0.00 0.00 | -1.40 -1.40", "O5 | -0.38 -1.93 1.70 | 0.00 -0.01 0.01 | 0.00 0.00 | -1.39 -1.40", "O6 | 2.56 -1.60 -0.93 | 0.00 0.00 -0.01 | 0.00 0.00 | -1.39 -1.39", "O7 | -3.54 1.20 -0.32 | -0.04 -0.01 -0.02 | 0.03 0.00 | -1.36 -1.37", "O8 | -0.15 3.18 -0.90 | 0.05 0.08 -0.02 | 0.02 0.00 | -1.38 -1.39", "O9 | -3.00 -1.55 -3.44 | -0.02 -0.01 -0.01 | 0.00 0.00 | -1.39 -1.39", "O10 | -3.01 3.56 1.68 | 0.00 0.01 0.01 | 0.00 0.00 | -1.39 -1.39"]}, "curves_in_HSE06": {"columns": "x | Q in u½Å | the cell's energy in eV above its own minimum, of N_O–Y_Zr(-1) | of N_O–Y_Zr(-2). Brackets mark a point that the curve leaves out, as one charge's electrons are changing their state there or before it, and a dash one that wasn't obtained.", "points": ["-1.70 | -4.53 | 2.602 | 6.156", "-1.25 | -3.32 | 1.400 | 4.371", "-0.82 | -2.17 | 0.598 | 2.916", "-0.39 | -1.04 | 0.138 | 1.753", "0.00 | 0.00 | 0.000 | 0.926", "0.25 | 0.66 | 0.057 | 0.529", "0.50 | 1.33 | 0.229 | 0.239", "0.75 | 1.99 | 0.518 | 0.061", "1.00 | 2.66 | 0.923 | 0.000", "1.38 | 3.67 | 1.761 | 0.147", "1.77 | 4.70 | (2.821) | 0.610", "2.15 | 5.72 | (3.692) | 1.411", "2.54 | 6.77 | – | 2.613"]}, "host_crystal": {"primitive_cell_Å": ["0.0000 5.0511 0.0000", "-0.0077 0.0000 5.0781", "5.2654 0.0000 -0.0080"], "supercell_matrix": [[-2, 1, -1], [1, -2, -1], [-1, -2, 1]], "nearest_image_Å": 12.5, "means_over_directions_in_r²SCAN": {"optical_permittivity": 4.88, "static_permittivity": 23.6, "mean_longitudinal_optical_phonon_meV": 83}, "masses_of_one_band_and_valley_in_HSE06": {"electron": {"density_of_states": 1.8, "harmonic_mean": 1.8}, "hole": {"density_of_states": 2.5, "harmonic_mean": 1.7}}}, "notes_on_the_results": {"notes_with_values_in_HSE06_unless_they_name_another_method": ["N_O–Y_Zr(-1) is never the lowest charge (a negative U), by at least 0.11 eV: 0 and -2 are equal at 2.15 eV from the valence band's edge, though their lowest states and its own aren't all on one kind of site.", "This N_O–Y_Zr(-2) lies 0.47 eV above the lowest that was found at that charge, which lies on site 4 of O's 4 kinds (2 Hf and 2 Zr at a mean 2.19 Å in the crystal). The level between the two charges' lowest states, which needs a change of site, is at 2.04 eV from the valence band's edge.", "In the search for starts this pair at -1 and -2 lay above its separated parts at every Fermi level, so there it isn't bound, and would last only while they can't move."]}, "run_times": ["HSE06 relaxation and search for lower electronic states in our DFT code, 4 runs (144 atoms): 32 to 55 s each on one H100.", "HSE06 in our DFT code: both charges' relaxations, the points of both curves, and the searches for lower electronic states (144 atoms): 234 s on one H100.", "HSE06 relaxation of the perfect supercell, and band edges in the primitive cell, in our DFT code (144 atoms): 24 s on one H200.", "HSE06 electron–phonon couplings with the band edges in our DFT code (144 atoms): 153 s on one H100.", "DD-r²SCAN in our DFT code: both charges' relaxations, the points of both curves, and the searches for lower electronic states (144 atoms): 297 s on one H100.", "DD-r²SCAN relaxation of the perfect supercell, and band edges in the primitive cell, in our DFT code (144 atoms): 24 s on one H200.", "HISS in our DFT code: both charges' relaxations, the points of both curves, and the searches for lower electronic states (144 atoms): 368 s on one H100.", "HISS relaxation of the perfect supercell, and band edges in the primitive cell, in our DFT code (144 atoms): 34 s on one H200.", "r²SCAN in our DFT code: both charges' relaxations, the points of both curves, and the searches for lower electronic states (144 atoms): 1,087 s on 32 vCPUs (AMD EPYC 9755).", "r²SCAN relaxation of the perfect supercell, and band edges in the primitive cell, in our DFT code (144 atoms): 17 s on 32 vCPUs (AMD EPYC)."]}